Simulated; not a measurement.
{"fragment": "Ti(NH2)F4", "formula": "TiH2NF4", "face": "TiN(100)", "about": "Part of a network of reactions for the thermal atomic layer deposition of TiN on itself. The slab was cut from the crystal at rev-vdW-DF2's lattice (a = 4.230 Å), and is 6.4 Å thick, with its lowest 50% of atoms held and N and Ti outermost. In rev-vdW-DF2 it had the lowest surface energy of 6 endings with the film's own formula, of 6 low-index faces that aren't polar, each in its smallest cell. In rev-vdW-DF2's tests of this slab with Cl, CO and an adatom, a finer k-mesh than the energies' moved an energy of adsorption by up to 0.03 eV (1.4%), a wider cell (where the site was the same) by 0.010 eV (0.5%), and more held layers by 0.12 eV (6.2%), where the percentages are of those energies' mean size. Its low work function can bring the program's warning of density in the vacuum, but 7.5 Å more vacuum moved the energies of NH₃, NH₂ and Br by under 0.001 eV (0.1% of their binding). Vibrations are taken on a rigid slab, so by the reduced mass the stretch of a bond to one of its N, other than H's, can be a quarter or more too low.", "method": "Plane-wave PAW DFT. rev-vdW-DF2 made the structures and vibrations, from starts that learned potentials proposed, and r²SCAN+rVV10, optB88-vdW and RPBE are single points on those structures. optB88-vdW is close kin to rev-vdW-DF2, so their agreement shows little, and RPBE has no dispersion, so it binds large fragments too weakly. A star marks what is adsorbed. Each fragment is alone in its cell on a clean face, where a film that grows is crowded and rough. Energies are electronic, with no zero-point energy unless they say so. The slab is Ti48N48, with its lowest 48 atoms held, in a cell of 1.07 nm² by 25 Å, with a dipole correction. Its k-mesh is 2×2 shifted for structures and 3×3 for energies, which are extrapolated from a Gaussian smearing of 0.2 eV. Each energy had a search for lower electronic states. rev-vdW-DF2's also tested for a magnet, and the other methods have spin only where it found one. Free molecules and solids were relaxed in rev-vdW-DF2 too, in cells and meshes of their own, and each method has one cutoff for them and the slab. Atoms count as bonded within 1.22 times the sum of their covalent radii plus 0.1 Å, and hollows of different stacking aren't told apart. Wavenumbers are with the slab held still, so by the reduced mass the stretch of a bond to one of its atoms is too low, by up to about half where that atom is much the lighter.", "search": "The learned potential PET-MAD relaxed 112 starts, which were made by docking it at random sites. It then tried 96 changes to the lowest. Another learned potential relaxed 144 more starts. DFT relaxed 3 of the proposed structures.", "known_errors": ["Against 9 binding energies of H, O and small molecules on Ru, Rh and Ir, derived from measurements, the mean absolute error was 0.33 eV (29% of the mean size) in rev-vdW-DF2, 0.49 (43%) in r²SCAN+rVV10, 0.33 (29%) in optB88-vdW and 0.29 (25%) in RPBE. In rev-vdW-DF2, all of them were too strong. RPBE's error is mostly that of NH₃ and two alkanes, which it binds too weakly or not at all. In rev-vdW-DF2, 7 differences between them of over 0.2 eV (0.61 on average) were 25% off, and 100% had the right sign. So rev-vdW-DF2 missed our pass mark (0.2 eV and 25%, with differences under 50% off and 85% right in sign). Trends between faces are barely tested. No measured case had a halogen, a precursor or a large ligand, or was on Mo or a compound.", "In all 26 whole reactions that were checked against tabulated enthalpies (of metal halides, carbonyls and RuO₄), all four methods put the way from the gaseous precursor to the film too far uphill, by a mean 1.6 to 1.9 eV a molecule (47% to 57% of the mean size). Their spread doesn't show this error, and how it's shared among the steps is unknown.", "A random 75 early fragments were searched again, about three times as hard and from another seed. In rev-vdW-DF2 that found a state over 0.1 eV lower (3% of a mean formation energy) in 6 of them, by at most 0.8 eV. The larger ones among them had had about 50 to 65 starts on PET-MAD, where later ones have 112."], "formation_energy_eV": {"reaction": "Ti(solid) + 4 HF(g) + NH3(g) → Ti(NH2)F4* + 2.5 H2(g)", "rev-vdW-DF2": -9.56, "r²SCAN+rVV10": -10.61, "optB88-vdW": -10.13, "RPBE": -7.82, "range": "2.79 eV, 29% of their mean size (1.05 eV without RPBE)", "signs": "agree"}, "in_rev-vdW-DF2": {"bonded": "Ti to 1 N and 4 Ti; F to 1 Ti (×3); N to 1 Ti", "bonds_to_the_slab_Å": {"Ti1–N(s)": [2.12], "Ti1–Ti(s)": [3.08, 3.11, 3.11, 3.11], "F3–Ti(s)": [2.09], "F4–Ti(s)": [2.04], "F5–Ti(s)": [2.09], "N6–Ti(s)": [2.15]}, "own_bonds_Å": {"Ti1–F2": 1.8, "Ti1–F3": 1.95, "Ti1–F4": 2.0, "Ti1–F5": 1.95, "Ti1–N6": 2.06, "N6–H7": 1.02, "N6–H8": 1.02}, "bader_charge_e": -1.07, "bader_charges_e": {"Ti1": 2.23, "F2": -0.62, "F3": -0.72, "F4": -0.73, "F5": -0.72, "N6": -1.22, "H7": 0.35, "H8": 0.35}, "work_function_eV": {"clean": 3.17, "with_it": 4.47}, "d_band_centre_of_the_bonded_atoms_when_clean_eV": 0.79, "largest_move_of_a_slab_atom_Å": 0.15, "wavenumbers_cm-1": "95 109 132 138 145 181 185 210 223 322 328 353 391 399 416 472 502 519 642 677 718 1476 3364 3450", "poses_and_their_eV_above_it_on_the_structures_mesh": [["Ti to 1 N and 4 Ti; F to 1 Ti (×3); N to 1 Ti", 0.0], ["Ti to 1 N and 4 Ti; F to 1 Ti (×4)", 0.36]], "structure_Å": "Ti1 0.00 0.00 2.16; F2 -0.14 -0.03 3.96; F3 -0.33 1.91 2.02; F4 -1.95 -0.39 1.99; F5 0.44 -1.89 2.02; N6 2.02 0.41 2.14; H7 2.56 -0.32 2.62; H8 2.23 1.30 2.61; Ti(s) -0.38 2.14 -0.05; Ti(s) 2.18 0.44 -0.01; Ti(s) -2.10 -0.42 -0.04; Ti(s) 0.47 -2.13 -0.05; N(s) 0.04 0.01 0.05"}, "run_times": ["a search for a fragment's poses with the learned potential PET-MAD (104 atoms): 449 s on 16 vCPUs (AMD EPYC).", "relaxations with a learned potential, and not DFT (104 atoms): 31 s on one shared H100.", "rev-vdW-DF2 relaxation of a slab, 4 runs (96 to 104 atoms): 72 to 358 s each on 16 vCPUs (AMD EPYC, Intel Xeon).", "rev-vdW-DF2 single point on a slab, with a search for lower electronic states, 3 runs (96 to 104 atoms): 53 to 465 s each on 16 vCPUs (AMD EPYC, Intel Xeon).", "r²SCAN+rVV10 single point on a slab, with a search for lower electronic states, 2 runs (96 to 104 atoms): 141 to 152 s each on 16 vCPUs (AMD EPYC).", "optB88-vdW single point on a slab, with a search for lower electronic states, 2 runs (96 to 104 atoms): 53 to 77 s each on 16 vCPUs (AMD EPYC).", "RPBE single point on a slab, with a search for lower electronic states, 2 runs (96 to 104 atoms): 58 to 125 s each on 16 vCPUs (AMD EPYC, Intel Xeon).", "rev-vdW-DF2 force constants of an adsorbate by finite differences in the DFT code, 2 runs (104 atoms): 585 to 924 s each on 16 vCPUs (AMD EPYC, Intel Xeon)."]}